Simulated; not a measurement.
{"series": "Selective deposition: MoCl₅ [molybdenum pentachloride], after SiMe₃(NMe₂) [(dimethylamino)trimethylsilane], on two surfaces. The first is bare Mo(110), and the second is each member in turn", "what_changes": "the second surface", "about": "These values are gathered from the members' own records, and the series may have further members that aren't given here. A pair of members is compared in the methods that have both. The methods disagree on it if two put it in opposite orders, each by more than any stated margin, and it's otherwise too close to tell if one is within that margin. Signs are counted likewise. A percentage is null where the mean size is within the margin. Agreement between methods doesn't show that they're right.", "quantities": [{"quantity": "the inhibitor's binding energy on the first clean surface less that on the second, in eV, which is negative where the first binds it more strongly", "methods_and_checks": ["Plane-wave PAW DFT, on periodic slabs. Learned potentials quenched any glass and proposed the poses and paths, and r²SCAN+rVV10 refined the lowest, so it gives the structures, bond lengths and charges. The other functionals' energies are single points on those structures, with hybrids only where the slab has a gap. A lower pose or path may exist, and only a few sorts of first reaction were searched. This method's transition states missed our check against measurements: r²SCAN+rVV10 put 18 of 19, mostly of small molecules on silicon and metals, lower against the gas than experiments do, and was off by 0.38 eV on average (76% of their mean size, or 3.7 decades in a rate at 250 °C), and rev-vdW-DF2 by 0.30 eV (59%). A second check judged r²SCAN+rVV10's mean errors by pass marks that we fixed beforehand. Its measurements are mostly of small molecules, and its desorptions mostly of weakly bound ones, near 200 K. The 55 free-energy barriers to desorption from metals were 22% off, mostly too high, which passes, but is no better than guessing one value for all (rev-vdW-DF2 was 30% off, mostly too low, and misses). Without Au and Ag r²SCAN+rVV10's error is 32%, which would miss. The 31 on bare oxides and graphite were 18% off, which passes (rev-vdW-DF2 was 29% off, and misses). The 20 prefactors of desorption were 1.5 decades off, mostly too high, which only just passes, but is no better than guessing one value for all. The 16 free-energy barriers to a first reaction on metals were 26% off, mostly too low, which misses (rev-vdW-DF2 was 26% off, mostly too low, and misses). The 14 free-energy barriers to a layer's decomposition on metals were 51% off, mostly too high, which misses, and is no better than guessing one value for all (rev-vdW-DF2 was 50% off, and misses). The worst was four times too high, in a perfect layer that left its fragments no free site, and 3 more layers gave no value. The 10 chances that a precursor reacts at a collision were 4.2 decades off, too high in 8, which misses, and is no better than guessing one value for all (rev-vdW-DF2 was 4.0 decades off, too high in 8, and misses). About half of those references are our estimates from the dose that saturates a face, whereas the calculation is for its best site. The 12 chances that H₂ or CH₄ reacts at a collision with a metal were 1.6 decades off, too high in 12, which passes (rev-vdW-DF2 was 1.0 decades off, too high in 10, and passes). The 43 full layers' densities were 27% off, which misses. On metals the outcome was right for 42 of 43 molecules that react on heating, and 18 of 27 that leave whole, which misses. Another 5 of its slowest cases hadn't ended. No rate was checked for a precursor of Mo, Ru or Hf, on a native oxide, or for any precursor on a layer. These are calculated steps on ideal slabs, and no forecast of whether or where a film grows, even where the methods agree. A rule that we built on such steps called 22 of 50 published cases of selective deposition rightly (44%), where always saying “no selectivity” gets 25."], "members": [{"member": "4H-SiC(0001), with one H on each top Si atom", "r²SCAN+rVV10": -0.92, "rev-vdW-DF2": -0.68, "optB88-vdW": -0.57}, {"member": "4H-SiC(0001), with one OH on each top Si atom", "r²SCAN+rVV10": -0.69, "rev-vdW-DF2": -0.55, "optB88-vdW": -0.37}, {"member": "AlN(0001), with NH₂ on three in four of the top Al atoms and NH₃ on the rest", "r²SCAN+rVV10": -0.71, "rev-vdW-DF2": -0.55, "optB88-vdW": -0.39}, {"member": "GaN(0001), with OH on three in four of the top Ga atoms and H₂O on the rest", "r²SCAN+rVV10": -0.66, "optB88-vdW": -0.36}, {"member": "aminated monoclinic HfO₂(001), with 3.8 bridging NH₂ and 3.8 bridging OH per nm²", "r²SCAN+rVV10": -0.61, "rev-vdW-DF2": -0.5, "optB88-vdW": -0.33}, {"member": "amorphous Al₂O₃ with 7.2 F per nm²", "r²SCAN+rVV10": 0.58, "rev-vdW-DF2": 0.66, "optB88-vdW": 0.88}, {"member": "amorphous HfO₂ with 6.7 F per nm²", "r²SCAN+rVV10": 0.23, "rev-vdW-DF2": 0.18, "optB88-vdW": 0.42}, {"member": "amorphous HfO₂ with 6.7 OH per nm²", "r²SCAN+rVV10": -0.16, "rev-vdW-DF2": -0.21, "optB88-vdW": 0.03}, {"member": "amorphous SiO₂ with 4.1 F per nm²", "r²SCAN+rVV10": -0.67, "rev-vdW-DF2": -0.52, "optB88-vdW": -0.25}, {"member": "amorphous SiO₂ with 4.1 OH per nm²", "r²SCAN+rVV10": -0.25, "rev-vdW-DF2": -0.04, "optB88-vdW": 0.15}, {"member": "amorphous SiO₂ with 4.1 Si–CH₃ per nm²", "r²SCAN+rVV10": -0.72, "rev-vdW-DF2": -0.52, "optB88-vdW": -0.29}, {"member": "amorphous Si₂N₂O with 1.7 NH₂, 3.4 OH and 3.4 NH per nm²", "r²SCAN+rVV10": -0.52, "rev-vdW-DF2": -0.38, "optB88-vdW": -0.21}, {"member": "amorphous Si₃N₄ with 4.3 F and 4.3 NH per nm²", "r²SCAN+rVV10": -0.57, "rev-vdW-DF2": -0.4, "optB88-vdW": -0.23}, {"member": "amorphous Si₃N₄ with 4.3 NH₂ and 4.3 NH per nm²", "r²SCAN+rVV10": -0.62, "rev-vdW-DF2": -0.47, "optB88-vdW": -0.29}, {"member": "amorphous Ta₂O₅ with 4.7 OH per nm²", "r²SCAN+rVV10": 0.01, "rev-vdW-DF2": -0.02, "optB88-vdW": 0.26}, {"member": "amorphous TiO₂ with 4.1 OH per nm²", "r²SCAN+rVV10": -0.11, "rev-vdW-DF2": -0.11, "optB88-vdW": 0.12}, {"member": "bare amorphous Al₂O₃", "r²SCAN+rVV10": 0.62, "rev-vdW-DF2": 0.66, "optB88-vdW": 0.82}, {"member": "bare amorphous HfO₂", "r²SCAN+rVV10": 0.47, "rev-vdW-DF2": 0.44, "optB88-vdW": 0.62}, {"member": "chlorinated monoclinic HfO₂(-111), with 2.3 terminal Cl and 6.9 bridging Cl per nm²", "r²SCAN+rVV10": -0.82, "rev-vdW-DF2": -0.64, "optB88-vdW": -0.49}, {"member": "dried amorphous SiO₂, with strained, exposed Si and 1.4 free OH per nm²", "rev-vdW-DF2": 0.61, "optB88-vdW": 0.8}, {"member": "hydroxylated hexagonal La₂O₃(0001), with 10.0 OH per nm²", "r²SCAN+rVV10": -0.54, "rev-vdW-DF2": -0.43, "optB88-vdW": -0.26}, {"member": "hydroxylated monoclinic HfO₂(-111), with 2.3 terminal OH and 2.3 bridging OH per nm²", "r²SCAN+rVV10": -0.08, "rev-vdW-DF2": -0.12, "optB88-vdW": 0.07}, {"member": "hydroxylated monoclinic ZrO₂(-111), with 4.5 bridging OH per nm²", "note": "Its binding on ZrO₂ has these doubts. The face has rearranged under the bound molecule, in that 1 of its Zr–O bonds parted. The binding includes that, and no barrier to it was searched for.", "r²SCAN+rVV10": -0.21, "rev-vdW-DF2": -0.18, "optB88-vdW": 0.02}, {"member": "hydroxylated rutile SnO₂(110), with 4.7 terminal OH and 4.7 bridging OH per nm²", "r²SCAN+rVV10": -0.54, "rev-vdW-DF2": -0.38, "optB88-vdW": -0.23}, {"member": "hydroxylated wurtzite ZnO(0001), with 5.6 bridging OH per nm²", "note": "Its binding on ZnO has these doubts. The face has rearranged under the bound molecule, in that 4 of its Zn–O bonds parted. The binding includes that, and no barrier to it was searched for.", "r²SCAN+rVV10": -0.32, "rev-vdW-DF2": -0.48, "optB88-vdW": -0.25}, {"member": "methylated amorphous SiO₂ (a model of SiOCH), with 2.8 Si–CH₃ and 1.4 OH per nm²", "r²SCAN+rVV10": -0.49, "rev-vdW-DF2": -0.31, "optB88-vdW": -0.16}, {"member": "α-cristobalite SiO₂(101) with 4.9 Cl per nm²", "r²SCAN+rVV10": -0.92, "rev-vdW-DF2": -0.71, "optB88-vdW": -0.57}, {"member": "α-cristobalite SiO₂(101) with 4.9 NH₂ per nm²", "r²SCAN+rVV10": -0.67, "rev-vdW-DF2": -0.49, "optB88-vdW": -0.33}, {"member": "α-cristobalite SiO₂(101) with 4.9 OCH₃ per nm²", "note": "Its binding on methoxylated cristobalite has these doubts. The search for poses also met a reacted state (SiMe₃(NMe₂) → SiC₃H₉* + C₂H₆N(CH₃)*, with what it took from the face in brackets) at about -1.6 eV in r²SCAN+rVV10, below the bound molecule and every product on the surface that is given. No path to it is given, so the molecule may be held more firmly than these values and rates suggest.", "r²SCAN+rVV10": -0.85, "rev-vdW-DF2": -0.72, "optB88-vdW": -0.51}, {"member": "α-cristobalite SiO₂(101) with 4.9 Si–H per nm²", "r²SCAN+rVV10": -0.9, "rev-vdW-DF2": -0.72, "optB88-vdW": -0.56}, {"member": "α-cristobalite SiO₂(101) with 4.9 single silanols per nm²", "r²SCAN+rVV10": -0.31, "rev-vdW-DF2": -0.13, "optB88-vdW": 0.03}, {"member": "β-Si₃N₄(0001) with 6.0 Cl and 6.0 NH per nm²", "r²SCAN+rVV10": -0.92, "rev-vdW-DF2": -0.71, "optB88-vdW": -0.58}, {"member": "β-Si₃N₄(0001) with 6.0 OH and 6.0 NH per nm²", "r²SCAN+rVV10": -0.39, "rev-vdW-DF2": -0.18, "optB88-vdW": -0.05}, {"member": "β-Si₃N₄(0001) with 6.0 Si–H and 6.0 NH per nm²", "r²SCAN+rVV10": -0.77, "rev-vdW-DF2": -0.57, "optB88-vdW": -0.43}]}]}